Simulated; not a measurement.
{"formula": "In4Sb3As", "space_group": "P-43m", "property": "relaxed structure and formation energy", "method": {"name": "r²SCAN+rVV10", "program": "dft", "known_error": "On compounds with a large volume per atom in our tests, it missed measured formation enthalpies by 0.06 eV per atom and volumes by 1.7% on average. Its competing phases and elements may have used one too. Put on one zero, their energies agreed within 0.13 meV per atom in nine of ten, but about one magnetic run in fifty ended in another state."}, "notes": ["A learned potential took the relaxation's first steps, and DFT finished it. No distortion of lower symmetry was looked for, except any that an order of spins or orbitals brings, so the crystal may be unstable against one.", "The values with spin–orbit coupling rest on a further run, with no atom moved. All the others leave it out.", "The hull is built from a list of measured and predicted phases of these elements, in the same method. Most of those were relaxed by a learned potential and then loosely by DFT, which in a few left the potential's cell as it was.", "The formation energy is relative to fcc In, rhombohedral Sb and grey As.", "Our list of phases has no other structure of this formula, so none was compared."], "caution": "Some of these results are doubtful; see the notes after them.", "values": {"formation_energy_eV_per_atom": -0.226, "energy_above_hull_meV_per_atom": 15, "cohesive_energy_eV_per_atom": 2.98, "band_gap_eV": 0.0, "states_at_fermi_level_per_eV_per_atom": 0.002, "unenhanced_sommerfeld_coefficient_mJ_per_K2_per_mol_of_atoms": 0.004, "density_g_per_cm3": 5.66, "volume_Å3_per_atom": 32.97, "magnetic_order": "none", "formation_energy_with_spin_orbit_eV_per_atom": -0.228, "band_gap_with_spin_orbit_eV": 0.0, "states_at_fermi_level_with_spin_orbit_per_eV_per_atom": 0.0, "dimensions_of_bonding": 3, "is_polar": false, "nearest_neighbours_Å": {"In–As": 2.68, "In–Sb": 2.81}, "neighbours": {"In": "1 As at 2.68 Å and 3 Sb at 2.81 Å", "Sb": "4 In at 2.81 Å [tetrahedron]", "As": "4 In at 2.68 Å [AsIn₄ tetrahedron]"}, "lowest_mixture_of_other_formulas": [{"formula": "InSb", "space_group": "F-43m", "share_of_atoms": 0.75, "formation_energy_eV_per_atom": -0.201, "structure_is_from": "the Materials Project"}, {"formula": "InAs", "space_group": "F-43m", "share_of_atoms": 0.25, "formation_energy_eV_per_atom": -0.36, "structure_is_from": "the Materials Project"}], "energy_above_that_mixture_meV_per_atom": 15}, "structure": {"cell": {"a": 6.413}, "sites": [["In", "4e", 0.2413, 0.2413, 0.2413], ["Sb", "3c", 0, 0.5, 0.5], ["As", "1a", 0, 0, 0]], "relaxed_in": "r²SCAN+rVV10", "before_relaxation": {"source": "an ordered model of a disordered alloy, made by putting other elements into a structure from the Materials Project or the Crystallography Open Database and relaxing it with the learned potential PET-OMat", "space_group": "P-43m", "cell": {"a": 6.527}, "sites": [["In", "4e", 0.2413, 0.2413, 0.2413], ["Sb", "3c", 0, 0.5, 0.5], ["As", "1a", 0, 0, 0]]}}, "notes_on_the_results": {"notes": ["The states at the Fermi level are averaged over about 0.1 eV. The mesh of k-points doesn't resolve so few, so they and the Sommerfeld coefficient are only rough.", "No moments survive from a start with parallel spins.", "Any gap is under 0.05 eV, as the valence and conduction bands touch or nearly do. They are at most 0.01 eV apart.", "With spin–orbit coupling it has no gap, as the valence and conduction bands touch. Without it there is none, as they touch.", "Its bands, in r²SCAN+rVV10, touch or overlap only slightly, and that functional can close a real gap."]}, "run_times": {"relaxation_and_ground_state": ["The learned potential PET-MAD, first guess at the structure, which DFT may not use (8 atoms): 12 s on 4 vCPUs (Intel Xeon).", "r²SCAN+rVV10 single point, 4 runs (8 atoms): from 8 s (128 k-points, light settings) to 15 s (500 k-points) on 4 vCPUs (AMD EPYC), summing to 45 s.", "r²SCAN+rVV10 relaxation (8 atoms, 128 k-points, 4 steps): 15 s on 4 vCPUs (AMD EPYC).", "r²SCAN+rVV10 single point with band energies, 2 runs (8 atoms, 256 k-points): 12 s (bands at 2 k-points) and 20 s (bands at 44 k-points) on 4 vCPUs (AMD EPYC).", "r²SCAN+rVV10 single point with band energies (8 atoms, 256 k-points, bands at 140 k-points): 12 s on 16 vCPUs (AMD EPYC).", "r²SCAN+rVV10 single point with density of states (8 atoms, 5×5×5 k-mesh, 10×10×10 k-mesh for the density of states): 18 s on 4 vCPUs (AMD EPYC).", "r²SCAN+rVV10+SOC single point with density of states (8 atoms, 5×5×5 k-mesh, 10×10×10 k-mesh for the density of states): 50 s on 16 vCPUs (AMD EPYC).", "r²SCAN+rVV10+SOC single point with band energies (8 atoms, 5×5×5 k-mesh, bands at 8 k-points): 11 s on 16 vCPUs (AMD EPYC).", "Together these used 28 vCPU-minutes."]}}